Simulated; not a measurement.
{"formula": "K3Ag3P2", "space_group": "R-3m", "property": "effective masses", "method": {"name": "r²SCAN+rVV10 without spin–orbit coupling or phonons, as the bare bands' conductivity masses, averaged over each edge's carriers at 300 K", "program": "The DFT code and BoltzTraP2 26.3.1", "known_error": "In our tests against HSE06 with spin–orbit coupling, r²SCAN's mean masses were 8% off for the electrons of 12 semiconductors and 13% off for the holes of nine, which were mostly too light."}, "notes": ["A carrier's mass is the harmonic mean over directions.", "The distance to the next band is the least at one k-point, among the states within 0.1 eV of the edge.", "Spin–orbit coupling splits a degenerate valence top, and can make the holes' density-of-states mass lighter.", "Coordinates of k are in the reciprocal axes of the conventional cell.", "The remaining notes are on the crystal's structure and ground state.", "The gap in r²SCAN+rVV10 is typically 20 to 30% too narrow, by our tests."], "values": {"electron_mass_mₑ": 0.32, "electron_masses_by_direction_mₑ": {"in the ab plane": 0.23, "along c": 1.8}, "electron_density_of_states_mass_mₑ": 0.44, "effective_density_of_conduction_states_at_300_K_per_cm3": 7.4e+18, "conduction_bottom_at": "zone-boundary point k = (0, 0, 1.5)", "distance_to_the_next_conduction_band_eV": 0.84, "hole_mass_mₑ": 0.86, "hole_masses_by_direction_mₑ": {"in the ab plane": 0.67, "along c": 1.9}, "hole_density_of_states_mass_mₑ": 1.4, "effective_density_of_valence_states_at_300_K_per_cm3": 4.4e+19, "valence_top_at": "zone-boundary point k = (0, 0, 1.5)", "distance_to_the_next_valence_band_eV": 0.0}, "structure": {"cell": {"a": 5.868, "c": 20.694}, "sites": [["K", "3a", 0, 0, 0], ["K", "6c", 0, 0, 0.4068], ["Ag", "9d", 0.5, 0, 0.5], ["P", "6c", 0, 0, 0.2524]], "relaxed_in": "r²SCAN+rVV10", "starting_structure": "a calculated one, made by putting other elements into a structure from the Materials Project or the Crystallography Open Database and relaxing it with the learned potential PET-OMat"}, "ground_state": {"method": "r²SCAN+rVV10", "program": "dft", "energy_above_hull_meV_per_atom": 0, "magnetic_order": "none"}, "notes_on_the_results": {"notes": ["Two bands meet at the valence top, to within 5 meV."]}, "run_times": {"this_property": ["r²SCAN+rVV10 single point with band energies (8 atoms, 4×4×4 k-mesh, bands at 32 k-points): 15 s on 4 vCPUs (Intel Xeon).", "r²SCAN+rVV10 single point with band energies, 5 runs (8 atoms, 4×4×4 k-mesh): from 4 s (bands at 250 k-points) to 14 s (bands at 156 k-points) on 16 vCPUs, summing to 35 s.", "BoltzTraP2, band interpolation and Boltzmann transport (8 atoms, 3 bands, 546 irreducible k-points): 18 s on 4 vCPUs (Intel Xeon).", "Together these used 12 vCPU-minutes."]}}